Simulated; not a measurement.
{"material": "amorphous HfAl₂O₅", "defect": "P in place of O", "method": "These results are calculated by density functional theory, in the hybrid HSE06 unless a key names another functional. The film is modelled by 6 periodic cells, with no surface, which were chosen from 8 for a low energy and a wide gap. First the learned potential PET-MAD-S 1.6 quenched them from the melt at about 70 K/ps, with springs to keep hot anions from pairing. r²SCAN then aged each by keeping whichever of over 100 local disturbances lowered it, and r²SCAN+rVV10 relaxed it to zero stress. Plain r²SCAN then relaxed its atoms once more. Each site is a random O atom of a cell. The film only relaxes about the defect, and isn't melted or annealed with it, so an impurity that was there during growth may be bonded otherwise. Our plane-wave PAW DFT code relaxed each charge at fixed volume and spin, first in r²SCAN (500 eV) from distorted starts and from the neighbouring charges' structures, and then in HSE06 (450 eV) from the best of those, at the k-point (¼, ¼, ¼), with Γ too for the band edges. Spin–orbit coupling and zero-point motion are left out. Charged cells have Kumagai and Oba's correction, and vertical levels that of Gake et al., both in our own code, with the film's dielectric constants from perturbation theory in r²SCAN, at Γ in one to three of its cells.", "known_error": "In our tests, mostly on vacancies, H and main-group guests in oxides and nitrides, a site's thermodynamic level in HSE06 moved by 0.05 eV in VASP at the same structures (root mean square), by 0.2 in a cell four times as large, and by 0.2 with 60% more starts, which moved a mean of six sites by 0.1. Most hardly moved, and a few by 1 eV or more. Those starts moved HSE06's vertical levels by 0.4 eV, and formation energies in both HSE06 and r²SCAN by 0.2, apart from two sites in Si₃N₄. Where we compared them, HSE06's gaps of such cells lay from about 1.5 eV under measured ones (SiO₂ and AlN) to about 1 over (Nb₂O₅), so whether a level near an edge is in a real film's gap isn't settled.", "check_against_measurements": "In HSE06, eleven vertical levels in amorphous oxides were 0.9 eV from measured absorption, photoemission and detrapping energies (root mean square), which misses our bar of 0.6, though an absorption also has the attraction that these leave out. The error in a change was 1.2 eV, against 2.1 for predicting none. HSE06's thermodynamic levels in two silicate glasses failed against redox potentials in melts: under 80% of pairs were in order, and changes were worse than predicting none. A melt compensates each charge and these cells don't, and the errors follow the defect's charge, by about 1 eV for each unit.", "definitions": "A level is the Fermi level at which two relaxed charges are equal in energy, whatever barrier lies between them. A vertical level keeps the atoms of its first charge, and has no attraction between electron and hole. Each method's edges are its own highest filled and lowest empty levels of the same cell with nothing added. They can be tail states, and they and the film's own traps can lie on the miscoordinated atoms that a fast quench leaves. U is the level at which a charge gains an electron less that at which it loses one. It is given only at sites where every carrier is on or beside the defect, so its mean needn't be the difference of the mean levels. A carrier counts as spread if under about half of it lies in a sphere of 15 atoms' volume. So small a cell can't hold a shallow, hydrogen-like state. A state with no unpaired electron is spin-restricted. Each method has its own state of each charge, which is the lowest that it found, except that one with a spread carrier has to be 0.7 eV lower to count, and one with a carrier trapped elsewhere 0.5 eV. Charges that weren't tried can be lower, as the film itself can trap further carriers. A bond is any contact within 0.45 Å of the covalent radii's sum that no third atom bridges at over 80°. Formation energies have the Fermi level at the method's own valence edge, and exchange atoms with black P and O₂ molecules. They leave out what the glass itself gained, where undoing the defect shows a gain. An atom's spin or share is that in its Voronoi cell.", "charges_tried": ["+1", "0", "−1"], "site": "5 of 6", "place_angstrom": [6.56, 2.34, 9.05], "bonds_of_the_O_that_was_there_in_r2scan": "Hf at 2.03, Hf at 2.04, Hf at 2.15 Å", "the_host_cells_atoms_by_number_of_bonds_in_r2scan": {"Al": {"4": 15, "5": 12, "6": 1}, "Hf": {"5": 1, "6": 10, "7": 3}, "O": {"2": 6, "3": 56, "4": 8}}, "structure_before_relaxing_made_from_the_r2scan_host": {"lattice_angstrom": [[10.618, 0.159, -0.004], [0.159, 11.308, 0.23], [-0.005, 0.229, 10.898]], "positions_angstrom": {"Al1": [0.99, 9.96, 5.15], "Al2": [2.52, 11.26, 3.13], "Al3": [4.6, 9.72, 4.42], "Al4": [9.24, 10.96, 9.61], "Al5": [4.25, 2.27, 3.97], "Al6": [3.45, 5.4, 7.94], "Al7": [0.37, 10.29, 1.71], "Al8": [7.95, 9.86, 1.03], "Al9": [1.33, 5.86, 6.26], "Al10": [2.02, 4.98, 10.68], "Al11": [8.77, 0.58, 6.3], "Al12": [4.76, 6.37, 10.6], "Al13": [8.96, 1.45, 0.62], "Al14": [5.3, 5.09, 2.77], "Al15": [1.32, 0.73, 10.4], "Al16": [6.18, 1.04, 2.01], "Al17": [0.28, 8.64, 10.12], "Al18": [4.34, 3.21, 1.13], "Al19": [1.11, 1.17, 5.49], "Al20": [1.08, 3.37, 8.15], "Al21": [9.32, 8.65, 3.55], "Al22": [3.36, 9.65, 9.55], "Al23": [10.14, 5.83, 8.77], "Al24": [3.46, 7.29, 4.1], "Al25": [6.49, 0.38, 4.96], "Al26": [2.28, 7.64, 0.85], "Al27": [2.99, 8.5, 6.92], "Al28": [2.62, 1.19, 8.22], "Hf29": [7.99, 7.47, 10.2], "Hf30": [9.93, 8.75, 7.07], "Hf31": [6.82, 5.94, 7.63], "Hf32": [9.13, 1.92, 3.62], "Hf33": [6.51, 9.34, 7.4], "Hf34": [1.32, 2.82, 2.35], "Hf35": [6.52, 7.05, 4.59], "Hf36": [5.72, 0.67, 9.84], "Hf37": [5.57, 2.73, 7.17], "Hf38": [8.48, 2.88, 8.6], "Hf39": [5.12, 9.12, 1.51], "Hf40": [1.18, 5.87, 3.1], "Hf41": [9.1, 4.32, 5.71], "Hf42": [8.8, 5.41, 2.33], "O43": [9.84, 7.03, 2.91], "O44": [-0.4, 8.75, 5.03], "O45": [10.76, 5.18, 5.09], "O46": [4.16, 9.29, 8.01], "O47": [4.97, 4.94, 0.99], "O48": [6.89, 5.74, 3.03], "O49": [3.45, 5.52, 9.72], "O50": [10.42, 11.64, 10.9], "O51": [6.49, 10.65, 1.79], "O52": [8.18, 5.79, 0.59], "O53": [8.33, 10.14, 6.82], "O54": [2.52, 7.51, 2.63], "O55": [5.89, 7.5, 6.52], "O56": [1.64, 2.17, 9.41], "O57": [6.76, 1.24, 6.45], "O58": [10.59, 6.75, 7.27], "O59": [5.05, 4.78, 7.62], "O60": [10.23, 1.65, 1.87], "O61": [4.64, 5.96, 4.13], "O62": [2.31, 4.28, 3.22], "O63": [3.49, 8.68, 5.24], "O64": [6.07, 6.77, 9.51], "O65": [2.81, 6.82, 7.22], "O66": [4.97, 3.37, 2.82], "O67": [10.62, 11.42, 5.97], "O68": [7.7, 8.43, 4.06], "O69": [5.77, 10.23, 5.6], "O70": [8.99, 0.97, 8.14], "O71": [7.84, 5.96, 5.76], "O72": [7.95, 7.96, 8.06], "O73": [8.13, 0.37, 4.42], "O74": [9.1, 2.97, 10.39], "O75": [4.14, 7.57, 0.55], "O76": [10.39, 9.83, 8.73], "O77": [0.83, 8.78, 0.91], "O78": [2.26, -0.05, 4.84], "O79": [2.14, 8.4, 9.92], "O80": [8.38, 5.52, 8.87], "O81": [8.55, 3.84, 3.77], "O82": [9.14, 2.3, 5.74], "O83": [1.06, 10.2, 3.36], "O84": [5.16, 8.28, 3.45], "O85": [6.88, 8.38, 0.8], "O86": [0.81, 4.68, 9.48], "O87": [9.29, 9.92, 2.24], "O88": [1.63, 1.9, 6.98], "O89": [1.64, 6.0, 0.91], "O90": [4.33, 1.43, 8.38], "O91": [7.76, 1.75, 1.97], "O92": [5.18, 1.71, 0.68], "O93": [10.57, 4.48, 2.12], "O94": [4.48, 10.43, 10.74], "O95": [1.75, 0.12, 1.15], "O96": [4.0, 10.35, 2.89], "O97": [7.82, 0.41, 10.65], "O98": [10.08, 7.26, 9.83], "O99": [0.55, 2.11, 4.11], "O100": [2.31, 11.07, 9.36], "O101": [10.04, 3.94, 7.63], "O102": [2.12, 4.47, 7.22], "O103": [8.93, 9.39, 10.57], "O104": [7.35, 3.9, 7.08], "O105": [2.63, 3.32, 0.68], "O106": [5.53, 1.03, 3.66], "O107": [4.38, 2.61, 5.63], "O108": [2.01, 6.57, 4.81], "O109": [2.95, 1.66, 2.95], "O110": [6.58, 10.49, 9.0], "O111": [1.36, 9.09, 6.71], "P112": [6.56, 2.34, 9.05]}}, "gap_in_hse06_ev": 5.74, "gap_in_r2scan_ev": 4.64, "levels": [{"charges": "+1/0", "above_valence_edge_in_hse06_ev": 3.1, "below_conduction_edge_in_hse06_ev": 2.64, "above_valence_edge_in_r2scan_ev": 2.07}, {"charges": "0/−1", "above_valence_edge_in_hse06_ev": 2.84, "below_conduction_edge_in_hse06_ev": 2.9, "above_valence_edge_in_r2scan_ev": 2.07}, {"charges": "+1/−1", "above_valence_edge_in_hse06_ev": 2.97, "below_conduction_edge_in_hse06_ev": 2.77, "above_valence_edge_in_r2scan_ev": 2.07}], "vertical_levels": [{"from_charge": "+1", "to_charge": "0", "above_valence_edge_in_hse06_ev": 5.7, "below_conduction_edge_in_hse06_ev": 0.04}, {"from_charge": "0", "to_charge": "+1", "above_valence_edge_in_hse06_ev": 0.87, "below_conduction_edge_in_hse06_ev": 4.87}, {"from_charge": "0", "to_charge": "−1", "above_valence_edge_in_hse06_ev": 4.0, "below_conduction_edge_in_hse06_ev": 1.74}, {"from_charge": "−1", "to_charge": "0", "above_valence_edge_in_hse06_ev": 1.72, "below_conduction_edge_in_hse06_ev": 4.02}], "u_by_charge_in_hse06_ev": {"0": -0.26}, "states_in_hse06": [{"charge": "+1", "unpaired_electrons": 0, "carriers": "on or beside the defect", "lowest_of_the_charges_tried_at_fermi_levels": "below 2.97 eV", "formation_energy_in_r2scan_ev": 4.45, "correction_included_in_hse06_ev": 0.22, "bonds_of_the_added_P": "O at 1.78, Hf at 2.68, Hf at 2.95 Å", "new_bonds_between_anions": ["O74–P112 at 1.78 Å"], "other_minima": [{"uncorrected_energy_over_this_in_hse06_ev": 1.01, "unpaired_electrons": 2}], "unpaired_electrons_tried_in_either_method": [0, 2], "starts": {"HSE06": 2, "r²SCAN": 16}, "largest_force_ev_per_angstrom": 0.02, "relaxed_positions_of_atoms_that_moved_over_0.15_angstrom": {"Al11": [8.87, 0.45, 6.22], "Al25": [6.45, 0.48, 5.11], "Hf36": [5.69, 0.56, 9.99], "Hf37": [5.46, 2.84, 7.17], "Hf38": [8.45, 2.69, 8.01], "O57": [6.73, 1.36, 6.61], "O60": [10.1, 1.89, 1.73], "O70": [9.0, 0.78, 8.06], "O74": [8.46, 2.82, 10.11], "O82": [9.13, 2.32, 5.9], "O90": [4.38, 1.58, 8.51], "O92": [4.97, 1.54, 0.85], "O104": [7.27, 3.94, 6.87], "P112": [6.72, 3.03, 9.83]}}, {"charge": "0", "unpaired_electrons": 1, "carriers": "on or beside the defect", "formation_energy_in_r2scan_ev": 6.53, "bonds_of_the_added_P": "Al at 2.50, Hf at 2.63, Hf at 2.79, Hf at 2.84 Å", "atoms_with_most_spin": [{"atom": "P112", "spin": 0.69}], "unpaired_electrons_tried_in_either_method": [1], "starts": {"HSE06": 1, "r²SCAN": 12}, "largest_force_ev_per_angstrom": 0.037, "relaxed_positions_of_atoms_that_moved_over_0.15_angstrom": {"Al5": [4.33, 2.38, 3.88], "Al7": [0.23, 10.46, 1.81], "Al17": [0.24, 8.81, 10.15], "Al18": [4.56, 3.26, 0.82], "Al23": [10.24, 5.98, 8.8], "Hf34": [1.48, 2.77, 2.27], "Hf36": [5.58, 0.61, 9.83], "Hf38": [8.57, 3.15, 8.78], "O47": [4.91, 5.14, 1.0], "O51": [6.52, 10.58, 1.93], "O60": [9.96, 1.02, 1.97], "O66": [5.06, 3.36, 2.61], "O70": [8.83, 1.13, 8.19], "O74": [9.25, 2.94, 10.55], "O75": [4.07, 7.72, 0.44], "O77": [0.87, 8.98, 0.91], "O87": [9.25, 9.76, 2.25], "O91": [7.66, 1.86, 1.97], "O92": [5.06, 1.47, 0.75], "O95": [1.71, 0.47, 1.21], "O99": [0.53, 2.0, 3.96], "O105": [2.76, 3.37, 0.61], "O107": [4.49, 2.84, 5.51], "P112": [6.16, 3.34, 9.81]}}, {"charge": "−1", "unpaired_electrons": 0, "lowest_of_the_charges_tried_at_fermi_levels": "above 2.97 eV", "formation_energy_in_r2scan_ev": 8.6, "correction_included_in_hse06_ev": 0.05, "bonds_of_the_added_P": "Al at 2.48, Hf at 2.56, Hf at 2.67, Hf at 2.68 Å", "unpaired_electrons_tried_in_either_method": [0], "starts": {"HSE06": 1, "r²SCAN": 8}, "largest_force_ev_per_angstrom": 0.008, "relaxed_positions_of_atoms_that_moved_over_0.15_angstrom": {"Al5": [4.32, 2.4, 3.91], "Al7": [0.19, 10.44, 1.78], "Al13": [8.73, 1.42, 0.69], "Al17": [0.25, 8.8, 10.16], "Al18": [4.62, 3.2, 0.78], "Al23": [10.23, 5.96, 8.79], "Hf34": [1.51, 2.76, 2.24], "Hf38": [8.52, 3.16, 8.83], "O47": [4.96, 5.1, 0.97], "O51": [6.53, 10.56, 1.96], "O59": [5.06, 4.95, 7.35], "O60": [9.87, 0.95, 1.95], "O66": [5.06, 3.34, 2.62], "O70": [8.85, 1.13, 8.22], "O74": [9.31, 2.91, 10.57], "O77": [0.87, 8.94, 0.93], "O87": [9.25, 9.71, 2.24], "O90": [4.36, 1.33, 8.24], "O91": [7.59, 1.88, 2.0], "O92": [4.97, 1.38, 0.8], "O93": [10.63, 4.33, 2.09], "O95": [1.7, 0.56, 1.22], "O99": [0.52, 1.96, 3.92], "O105": [2.8, 3.37, 0.59], "O107": [4.47, 2.82, 5.55], "O109": [2.97, 1.67, 3.13], "P112": [6.13, 3.28, 9.73]}}]}